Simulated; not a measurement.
{"material": "amorphous In₃₈Ga₃₆Zn₂₆ oxide", "family": "amorphous oxide semiconductors", "design": {"base": "In", "second": "Zn", "second_percent": 26, "third": "Ga", "third_percent": 36, "fourth": null, "fourth_percent": 0}, "nominal_atomic_percent": {"Ga": 15.19, "In": 16.03, "O": 57.81, "Zn": 10.97}, "method": "One cell of this glass, which learned potentials quenched from the melt and DFT then relaxed. One cell's values scatter about the glass's. Springs kept the hot anions from pairing. So fast a quench leaves more disorder than a real glass has, and the composition may really crystallise or unmix. VASP then calculated the cells in r²SCAN+rVV10 at one k-point, without spin. A cell counts as relaxed if no force is over 0.15 eV/Å. A learned potential proposes how the ions follow a strain or a field, and directions in which it slides are pinned. That can leave one cell's modulus a fifth too high. The moduli are Voigt's averages, an upper bound. Neighbours are counted within 1.32 times the cation's usual distance to its three nearest anions, and their means are over the cations. The mean bond length averages each kind of bond's median. The formation energy is from the elements' crystals and molecules, whose runs had their own cutoff and k-meshes, with no correction. The electrons' responses are plain r²SCAN's. ε∞ is from our DFT code, by perturbation theory on a 3×3×3 mesh, with the cells as VASP had relaxed them. The ions' part of κ is VASP's, with Born charges from a finite field at one k-point. The spectrum is VASP's, of independent electrons on a 3×3×3 mesh, with the empty bands raised by HSE06's shift. Tauc's line is fitted where α is 30,000 to 200,000 per cm, and no gap is given where it ends well below the cells' lowest transitions. The index is at 633 nm, from our DFT code's ε∞, with that spectrum's dispersion.", "check_against_measurements": {"summary": "Against measurements on dense films and bulk glasses of oxides and oxynitrides, this method's mean error, and its root-mean-square error in a change, were: density 1% low and 5% (45 cases); Young's modulus 18% low and 21% (29 cases); index 1% high and 3% (34 cases); dielectric constant κ 3% low and 37% (76 cases); Tauc gap 13% low and 23% (31 cases, and 1 with no value). Over amorphous materials of all sorts, they were 1% high and 2% for 50 bond lengths, and 1% high and 13% for 53 coordination numbers. No formation energy or thermal conductivity was compared. Those cases had ε∞ from VASP's finite field at one k-point, so the index and κ with our DFT code's ε∞ haven't been compared with measurements.", "properties": {"density": {"bar": "met", "least_change_taken_as_resolved": "12%"}, "Young's modulus": {"bar": "missed, with an error in a change of 21% (23% among films), against a bar of 11% and 64% for predicting no change", "least_change_taken_as_resolved": "26%"}, "refractive index": {"bar": "missed, with an error in a change of 4.1% among films, against a bar of 3.5% and 19% for predicting no change", "least_change_taken_as_resolved": "7%"}, "dielectric constant κ": {"bar": "missed, with an error in a change of 37% (45% among films), against a bar of 15% and 90% for predicting no change", "least_change_taken_as_resolved": "57%"}, "mean bond length": {"bar": "missed, with an error in a change of 2.7% among films, against a bar of 2% and 22% for predicting no change", "least_change_taken_as_resolved": "4%"}, "mean coordination number": {"bar": "missed, with an error in a change of 13% (15% among films), against a bar of 10% and 69% for predicting no change", "least_change_taken_as_resolved": "17%"}}}, "atoms_in_the_cell": {"Ga": 15, "In": 15, "O": 56, "Zn": 11}, "density_g_per_cm3": 6.062, "youngs_modulus_gpa": 99.125, "mean_coordination": 4.756, "mean_bond_length_angstrom": 2.019, "formation_energy_ev_per_atom": -1.819, "static_dielectric_constant": 16.763, "refractive_index": 2.092, "bulk_modulus_gpa": 94.176, "shear_modulus_gpa": 37.418, "electronic_dielectric_constant": 4.156, "hse06_gap_between_levels_at_gamma_ev": 2.494, "failures": [], "structure_from_the_learned_potential": {"cubic_cell_side_angstrom": 10.662, "positions_angstrom": {"Ga": [[9.951, 6.466, 1.454], [4.871, 9.174, 5.38], [9.195, 3.466, 2.425], [4.503, 6.177, 4.005], [10.007, 1.76, 10.446], [1.898, 5.303, 1.791], [9.363, 5.77, 6.579], [10.571, 2.358, 5.042], [3.171, 3.791, 10.036], [9.927, 10.364, 6.647], [1.309, 10.073, 8.925], [9.443, 8.034, 8.509], [2.127, 4.333, 4.627], [9.234, 4.9, 9.624], [9.179, 9.481, 3.337]], "In": [[4.28, 6.741, 0.52], [5.716, 8.953, 2.291], [4.992, 1.778, 7.845], [6.612, 4.438, 5.899], [1.627, 2.097, 2.366], [6.427, 3.638, 10.449], [4.435, 1.733, 4.741], [6.92, 1.173, 1.615], [3.967, 0.484, 0.057], [1.804, 7.753, 6.255], [8.471, 2.319, 7.668], [7.447, 0.852, 4.818], [1.947, 9.156, 2.391], [1.609, 2.402, 7.68], [7.148, 10.375, 9.27]], "O": [[10.53, 5.323, 0.147], [8.398, 0.261, 7.642], [1.029, 4.294, 3.136], [9.526, 3.137, 9.277], [5.266, 7.427, 9.446], [9.027, 2.617, 4.075], [6.093, 1.648, 3.503], [7.805, 3.036, 1.257], [3.745, 5.555, 2.439], [5.886, 10.261, 0.581], [3.148, 5.765, 5.262], [9.878, 6.172, 8.367], [6.245, 7.02, 1.601], [3.325, 1.741, 6.563], [5.158, 2.262, 0.946], [6.104, 5.21, 4.072], [7.575, 6.473, 6.56], [2.583, 0.409, 1.647], [1.157, 9.961, 7.019], [7.509, 10.121, 2.81], [6.255, 2.267, 6.109], [3.372, 3.15, 3.751], [0.754, 1.155, 9.345], [8.655, 0.457, 0.027], [6.754, 2.239, 8.948], [3.84, 8.425, 6.631], [0.197, 6.249, 5.671], [0.006, 8.919, 9.546], [3.83, 10.422, 4.491], [5.236, 7.871, 4.093], [2.146, 4.256, 8.557], [9.302, 10.549, 4.876], [8.865, 7.787, 0.925], [3.511, 2.089, 9.332], [8.996, 5.304, 2.56], [6.584, 9.74, 5.671], [8.586, 4.07, 6.566], [7.477, 5.375, 9.749], [10.569, 9.75, 2.181], [7.76, 8.366, 9.089], [4.705, 4.736, 10.444], [3.757, 8.475, 1.663], [2.266, 6.899, 8.021], [5.237, 4.885, 7.402], [1.075, 3.578, 5.897], [1.401, 8.718, 4.443], [0.872, 6.951, 2.321], [2.366, 6.07, 0.173], [5.239, 10.504, 8.547], [1.14, 1.271, 4.211], [10.414, 2.391, 1.454], [2.887, 9.658, 9.651], [10.374, 1.613, 6.745], [9.544, 8.518, 6.755], [2.475, 3.524, 1.053], [8.715, 7.768, 3.958]], "Zn": [[9.679, 9.48, 0.49], [4.317, 3.616, 2.062], [7.817, 8.264, 5.759], [7.221, 7.276, 10.612], [7.418, 6.334, 3.073], [3.438, 5.502, 7.394], [10.643, 7.162, 4.046], [4.195, 8.767, 8.504], [6.311, 6.332, 8.23], [1.214, 5.988, 9.312], [2.009, 10.556, 5.248]]}}, "structure_relaxed_by_dft": {"cubic_cell_side_angstrom": 10.629, "positions_angstrom": {"Ga": [[9.898, 6.459, 1.475], [4.88, 9.155, 5.354], [9.181, 3.467, 2.429], [4.477, 6.161, 3.997], [9.983, 1.747, 10.424], [1.857, 5.285, 1.77], [9.366, 5.725, 6.549], [10.531, 2.336, 5.032], [3.143, 3.813, 10.004], [9.909, 10.315, 6.635], [1.321, 10.019, 8.916], [9.412, 7.992, 8.481], [2.076, 4.36, 4.627], [9.209, 4.868, 9.619], [9.159, 9.465, 3.324]], "In": [[4.251, 6.738, 0.518], [5.7, 8.939, 2.289], [4.97, 1.788, 7.808], [6.605, 4.418, 5.863], [1.633, 2.094, 2.377], [6.401, 3.638, 10.412], [4.417, 1.739, 4.704], [6.911, 1.183, 1.595], [3.956, 0.497, 0.054], [1.804, 7.727, 6.232], [8.443, 2.295, 7.646], [7.436, 0.874, 4.782], [1.951, 9.148, 2.402], [1.599, 2.388, 7.67], [7.105, 10.329, 9.242]], "O": [[10.496, 5.278, 0.198], [8.385, 0.234, 7.644], [0.97, 4.278, 3.13], [9.526, 3.117, 9.232], [5.242, 7.393, 9.401], [8.971, 2.583, 4.069], [6.075, 1.682, 3.475], [7.803, 3.047, 1.229], [3.704, 5.56, 2.428], [5.873, 10.229, 0.568], [3.12, 5.784, 5.264], [9.866, 6.129, 8.351], [6.207, 7.001, 1.587], [3.291, 1.671, 6.522], [5.139, 2.261, 0.938], [6.06, 5.151, 4.035], [7.559, 6.431, 6.525], [2.577, 0.415, 1.638], [1.173, 9.91, 7.012], [7.483, 10.108, 2.802], [6.251, 2.258, 6.093], [3.343, 3.175, 3.755], [0.764, 1.133, 9.333], [8.611, 0.461, 0.033], [6.733, 2.224, 8.925], [3.829, 8.413, 6.594], [0.24, 6.208, 5.64], [0.017, 8.855, 9.528], [3.848, 10.384, 4.417], [5.282, 7.829, 4.092], [2.115, 4.256, 8.513], [9.281, 10.519, 4.869], [8.815, 7.768, 0.906], [3.489, 2.1, 9.286], [8.946, 5.3, 2.593], [6.587, 9.738, 5.661], [8.58, 4.03, 6.521], [7.452, 5.362, 9.705], [10.547, 9.731, 2.161], [7.712, 8.322, 9.02], [4.693, 4.739, 10.415], [3.749, 8.451, 1.682], [2.272, 6.909, 8.012], [5.22, 4.829, 7.37], [1.06, 3.559, 5.9], [1.4, 8.708, 4.435], [0.876, 6.947, 2.305], [2.358, 6.031, 0.141], [5.208, 10.48, 8.501], [1.144, 1.25, 4.205], [10.387, 2.364, 1.471], [2.892, 9.605, 9.664], [10.349, 1.591, 6.742], [9.541, 8.458, 6.72], [2.456, 3.515, 1.057], [8.687, 7.747, 3.939]], "Zn": [[9.646, 9.456, 0.48], [4.311, 3.625, 2.06], [7.798, 8.235, 5.738], [7.171, 7.259, 10.563], [7.362, 6.329, 3.076], [3.431, 5.491, 7.392], [10.613, 7.157, 4.037], [4.172, 8.738, 8.469], [6.295, 6.306, 8.186], [1.181, 5.999, 9.274], [2.058, 10.555, 5.284]]}}, "run_times": ["r²SCAN response to a field in our DFT code, 4 runs (97 to 102 atoms): 27 to 36 s each on one H100."]}